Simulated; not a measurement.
{"formula": "Rb5KBi2", "space_group": "P-6m2", "property": "relaxed structure and formation energy", "method": {"name": "r²SCAN+rVV10", "program": "dft"}, "notes": ["A learned potential took the relaxation's first steps, and DFT finished it. No distortion of lower symmetry was looked for, except any that an order of spins or orbitals brings, so the crystal may be unstable against one.", "The hull is built from a list of measured and predicted phases of these elements, in the same method. Most of those were relaxed by a learned potential and then loosely by DFT, which in a few left the potential's cell as it was.", "Without spin–orbit coupling, which lowers free atoms of Tl, Pb, Bi and Po, the cohesive energy is too high.", "A label such as Rb1 counts that element's sites, in the structure's order.", "The formation energy is relative to bcc Rb, bcc K and rhombohedral Bi.", "Our list of phases has no other structure of this formula, so none was compared.", "Without spin–orbit coupling, the gap in r²SCAN+rVV10 of a compound of Pb, Bi or Po can be far wider than the real one, as it is in PbTe and Bi₂Te₃.", "With spin–orbit coupling a gap in r²SCAN+rVV10 is usually too narrow, so it needn't be nearer the real one than the gap without."], "caution": "Some of these results are doubtful; see the notes after them.", "structure": {"cell": {"a": 6.319, "c": 11.354}, "sites": [["Rb", "1a", 0, 0, 0], ["Rb", "2h", "1/3", "2/3", 0.3335], ["Rb", "2i", "2/3", "1/3", 0.1664], ["K", "1b", 0, 0, 0.5], ["Bi", "1c", "1/3", "2/3", 0], ["Bi", "1f", "2/3", "1/3", 0.5]], "relaxed_in": "r²SCAN+rVV10", "before_relaxation": {"source": "a calculated one from the Open Quantum Materials Database", "space_group": "P-6m2", "cell": {"a": 6.433, "c": 11.609}, "sites": [["Rb", "1a", 0, 0, 0], ["Rb", "2h", "1/3", "2/3", 0.3329], ["Rb", "2i", "2/3", "1/3", 0.1692], ["K", "1b", 0, 0, 0.5], ["Bi", "1c", "1/3", "2/3", 0], ["Bi", "1f", "2/3", "1/3", 0.5]]}}, "values": {"formation_energy_eV_per_atom": -0.486, "energy_above_hull_meV_per_atom": 4, "cohesive_energy_eV_per_atom": 1.76, "band_gap_eV": 0.16, "gap_is_direct": false, "least_direct_gap_eV": 0.32, "density_g_per_cm3": 3.74, "volume_Å3_per_atom": 49.08, "magnetic_order": "none", "formation_energy_with_spin_orbit_eV_per_atom": -0.482, "band_gap_with_spin_orbit_eV": 0.0, "states_at_fermi_level_with_spin_orbit_per_eV_per_atom": null, "dimensions_of_bonding": 3, "is_polar": false, "nearest_neighbours_Å": {"K–Bi": 3.65, "Rb–Bi": 3.65, "Rb–Rb": 3.78}, "neighbours": {"Rb1": "3 Bi at 3.65 Å and 6 Rb at 4.11 Å", "Rb2": "4 Rb (1 at 3.78 and 3 at 4.11 Å), 4 Bi (1 at 3.79 and 3 at 4.11 Å) and 3 K at 4.11 Å", "Rb3": "7 Rb (1 at 3.78 and 6 at 4.11 Å) and 4 Bi (1 at 3.79 and 3 at 4.11 Å)", "K": "3 Bi at 3.65 Å and 6 Rb at 4.11 Å", "Bi1": "11 Rb (3 at 3.65, 2 at 3.79 and 6 at 4.11 Å)", "Bi2": "3 K at 3.65 Å and 8 Rb (2 at 3.79 and 6 at 4.11 Å)"}, "lowest_mixture_of_other_formulas": [{"formula": "Rb3Bi", "space_group": "Fm-3m", "share_of_atoms": 0.75, "formation_energy_eV_per_atom": -0.48, "structure_is_from": "the Materials Project"}, {"formula": "RbK2Bi", "space_group": "Fm-3m", "share_of_atoms": 0.25, "formation_energy_eV_per_atom": -0.521, "structure_is_from": "the Materials Project"}], "energy_above_that_mixture_meV_per_atom": 4}, "notes_on_the_results": {"notes": ["The values with spin–orbit coupling rest on a further run, with no atom moved. All the others leave it out. Its states at the Fermi level have no value with spin–orbit coupling, since the mesh of k-points doesn't resolve so few.", "With a gap as narrow as this crystal's, r²SCAN+rVV10 can put the wrong valley lowest, as it does in Ge.", "The relaxed crystal is itself among the listed phases, one from OQMD.", "No moments survive from a start with parallel spins.", "The band gap is indirect, from M to Γ. The least direct gap lies at Γ.", "With spin–orbit coupling it has no gap, as the valence and conduction bands touch."], "on_the_method": {"known_error": "On compounds with a large volume per atom in our tests, it missed measured formation enthalpies by 0.06 eV per atom and volumes by 1.7% on average. Its competing phases and elements may have used any of our builds. Put on one zero, their energies agreed within 0.13 meV per atom in nine of ten, but about one magnetic run in fifty ended in another state."}}, "run_times": {"relaxation_and_ground_state": ["The learned potential PET-MAD, first guess at the structure, which DFT may not use (8 atoms): 12 s on 4 vCPUs (AMD EPYC).", "r²SCAN+rVV10 single point, 4 runs (8 atoms): from 8 s (48 k-points, light settings) to 22 s (32 k-points, spin-polarised) on 4 vCPUs (Intel Xeon), summing to 60 s.", "r²SCAN+rVV10 relaxation (8 atoms, 75 k-points, 6 steps): 43 s on 4 vCPUs (Intel Xeon).", "r²SCAN+rVV10 relaxation (8 atoms, 144 k-points, 2 steps): 11 s on 16 vCPUs (Intel Xeon).", "r²SCAN+rVV10 single point with band energies (8 atoms, 75 k-points, bands at 56 k-points): 12 s on 16 vCPUs (Intel Xeon).", "r²SCAN+rVV10 single point with band energies (8 atoms, 75 k-points, bands at 25 k-points): 22 s on 4 vCPUs (Intel Xeon).", "r²SCAN+rVV10+SOC single point with band energies (8 atoms, 48 k-points, bands at 8 k-points): 12 s on 16 vCPUs (Intel Xeon).", "r²SCAN+rVV10+SOC single point with density of states (8 atoms, 75 k-points, 600-point k-mesh for the density of states): 53 s on 16 vCPUs (AMD EPYC).", "Together these used 33 vCPU-minutes."]}}